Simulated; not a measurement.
{"formula": "CaF2", "space_group": "Fm-3m", "property": "an insulator's onset of absorption, refractive index and limiting solar efficiency", "method": {"name": "an absorption spectrum, starting from the crystal as relaxed in r²SCAN", "program": "dft", "settings": {"gap": "own", "wavelength": 589, "thickness": 500}, "run_in": "r²SCAN", "by_quantity": ["optical gap: r²SCAN with independent particles and r²SCAN's gap, where absorption reaches 1 per μm; by direct transitions alone, 0.27 eV above the indirect gap", "birefringence: r²SCAN with independent particles and r²SCAN's gap, at 589 nm; in size", "birefringence: r²SCAN with independent particles and r²SCAN's gap, at long wavelengths; in size", "electronic permittivity: r²SCAN with independent particles and r²SCAN's gap", "refractive index: r²SCAN with independent particles and r²SCAN's gap, at 589 nm", "refractive index: r²SCAN with independent particles and r²SCAN's gap, at long wavelengths"], "in_general": "Direct transitions are summed as independent particles, usually on r²SCAN's bands, and all are moved by one shift, to the chosen method's least direct gap. Excitons, local fields, phonons and spin–orbit coupling are left out. Abbe numbers are typically a quarter too high, and absorption near the edge is often only half the measured. The DFT code gives the shifted dielectric function and the gap's transitions, from few k-points, since it interpolates by k·p theory. Our own scripts work out the absorption, indices, Kane energy and a film's limiting efficiency under NREL's ASTM G173 spectrum."}, "values": {"photon_energy_at_which_absorption_reaches_1_per_μm_in_eV": "8.3 (by direct transitions alone, 0.27 eV above the indirect gap)", "height_of_the_onset_of_absorption_above_the_band_gap_in_eV": 0.27, "Kane_energy_of_the_transition_across_the_least_direct_gap_in_eV": 7.87, "spread_of_the_onset_of_absorption_between_polarisations_in_eV": 0, "absorption_coefficient_at_589_nm_in_per_μm": 0, "limiting_solar_efficiency_of_a_film_500_nm_thick_in_%": 0, "refractive_index_at_589_nm": 1.51, "refractive_index_at_589_nm_if_that_lies_below_the_direct_gap": 1.51, "long-wave_refractive_index_by_independent_particles": 1.5, "electronic_permittivity_by_independent_particles": 2.24, "birefringence_at_589_nm": 0, "birefringence_at_589_nm_if_that_lies_below_the_direct_gap": 0, "long-wave_birefringence_by_independent_particles": 0, "Abbe_number": 82.4}, "structure": {"cell": {"a": 5.439}, "sites": [["Ca", "4a", 0, 0, 0], ["F", "8c", 0.25, 0.25, 0.25]], "relaxed_in": "r²SCAN", "starting_structure": "a measured one from the Crystallography Open Database"}, "notes_on_the_results": {"notes": ["Optical spectrum by independent particles, in the DFT code with r²SCAN, without excitons, local fields, phonons or spin–orbit coupling. The least direct gap is the same as in r²SCAN, 8.29 eV. The band gap in r²SCAN is 8.03 eV, and without phonons nothing is absorbed between the two.", "The transition across r²SCAN's least direct gap, at Γ, is allowed: its Kane energy 2|p|²/m is 7.87 eV, as a mean over polarisations. That is summed over the 3 transitions within about 0.03 eV of the lowest.", "Averaged over polarisations, absorption reaches 1 per μm (10⁴ cm⁻¹) at 8.30 eV, which is 0.27 eV above the band gap of 8.03 eV, and 10 per μm at 8.96 eV. At 589 nm (2.10 eV) there is none.", "Up to 15 eV, the mean ε₂ has a peak of 5.0 at 11.2 eV.", "With the ions held, the mean permittivity is 2.24 in the static limit, for a long-wave index of 1.50. At 589 nm the refractive index is 1.51. The index rises by 0.0061 from 656 to 486 nm, for an Abbe number of 82.4.", "So wide a gap takes little sunlight: a film 500 nm thick would have a limiting efficiency of 0.0%."]}, "run_times": {"this_calculation": ["r²SCAN single point with independent-particle optics, 2 runs (3 atoms, 432 k-points): 5 s (1 k-point for the optics, 13 empty bands) and 13 s (17 empty bands) on 4 vCPUs (Intel Xeon)."]}}